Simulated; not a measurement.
{"material": "amorphous Hf₀.₇Ti₀.₃O₂ on Si₃Ge", "family": "amorphous insulators on silicon, germanium and other cubic channels", "design": {"channel": "Si3Ge", "host": "Hf", "guest": "Ti", "share": 0.3, "nitrogen": 0}, "what": "one periodic stack of amorphous Hf₀.₇Ti₀.₃O₂ and Si₃Ge(001), with two interfaces", "formula": "Hf26Ti11Ge24O90Si64", "method": "A stack is periodic, with two abrupt interfaces on Si₃Ge(001), and has no native oxide, interlayer, hydrogen or fixed charge. The insulator has just enough extra anions to take the electrons of the faces' cut bonds. The channel is an unstrained, ordered cell of eight atoms, and not a random alloy. The insulator was melted and quenched between the faces by the learned potential PET-MAD, with every mass set to 25 u, under restraints that keep the channel whole, its back bonds free of anions, the anions apart and the film unpolarised. Then r²SCAN relaxed it for up to about eight steps at one k-point, with the channel's inner planes held, and lined up the two sides by the potentials at their atoms. The insulator's edges are medians over 6 cells of the glass alone, which PET-MAD quenched and r²SCAN relaxed. They are from PBE0 with 1/ε∞ of exact exchange, in one snapshot of PET-MAD's zero-point and 300 K vibrations. The channel's edges are HSE06's at r²SCAN's lattice, with the valence edge raised as spin–orbit coupling raises r²SCAN's. The code is our DFT code, but for the channel's lattice and spin–orbit shift and the glass's ε∞, which are VASP's.", "check_against_measurements": {"summary": "This method failed its check, against internal photoemission from one group on 12 channels and photoemission from seven groups on silicon. Between channels, a change in the insulator's conduction edge over the channel's valence edge was 0.68 eV off (root mean square), where 0.5 was allowed and predicting no change gives 0.70. A change of insulator was 0.69 eV off for electrons, against 0.64, and 0.87 for holes, against 0.92. Without silica, both were about twice as far off as predicting no change. Against internal photoemission, the conduction edges of insulators other than silica lay 0.5 eV too low on silicon, on average, and 0.5 eV too high on germanium. Barriers for holes were 0.7 eV too high on average, and Al₂O₃'s and HfO₂'s on silicon 0.9 to 2.3 eV too high. Nine of the alloy channels weren't compared, SiGe among them. The channel's gap, which the barrier for electrons subtracts, is unchecked, as are the density, the permittivity and the bonds.", "properties": {}}, "caveats": ["The potential feels no long-range field, and it sets where the ions near the interface end up, and so the interface's dipole. Melting eight pairs again in r²SCAN moved their mean barriers by up to 0.7 eV, and the standard errors leave that out.", "A stack has a gap if r²SCAN gives it over 0.3 eV at its one k-point. The others are averaged in, and the mean is unsound if they are the majority.", "By our own rule, a cell is partly crystallised if its cations' strongest Bragg peak is over half a perfect crystal's. Glassy ones have 0.15 to 0.4 of it, and some lie between.", "The hybrid's gaps of these glasses can miss those of real films by about 2 eV either way. Silica's is 9.9 eV against a measured 8.9 (Afanas'ev and Stesmans, 2000)."], "against_photoemission": "This very pair wasn't compared. In the check's HfO₂ on Si, the insulator's conduction edge over the channel's valence edge is 0.65 eV below the median of 3 series of measurements (whose values span 0.1 eV), and the barrier for holes is 1.12 eV above the median of 6 series of measurements (whose values span 0.6 eV). In the check's Hf₀.₇Si₀.₃O₂ on Si, the insulator's conduction edge over the channel's valence edge is 0.37 eV below the median of 2 series of measurements (whose values span 0.5 eV), and the barrier for holes is 1.20 eV above the median of 2 series of measurements (whose values span 0.6 eV). In the check's Hf₀.₉Si₀.₁O₂ on Si, the insulator's conduction edge over the channel's valence edge is 0.25 eV below one group's measured value, and the barrier for holes is 0.63 eV above one group's measured value. This design may miss by another amount.", "this_stack": {"electron_barrier_ev": 0.423, "hole_barrier_ev": 3.954, "r2scan_gap_at_one_k_point_ev": 0.087}, "mean_of_all_stacks": {"electron_barrier_ev": 0.998, "hole_barrier_ev": 3.378, "percent_with_a_gap": 80.0}, "partly_crystallised": false, "strongest_bragg_peak_of_the_cations": 0.306, "mean_atom_of_the_channel_faces": {"bonds_to_insulator_anions": 2.125, "bonds_to_insulator_cations": 0.0, "bonds_along_the_face": 0.0, "share_with_under_four_bonds": 0.0}, "largest_force_left_ev_angstrom": 0.081, "quench_ps": 13.8, "structure_from_learned_potential": {"lattice_angstrom": [[10.99, 0.0, 0.0], [0.0, 10.99, 0.0], [0.0, 0.0, 31.082]], "sites_fractional": [["Si", 0.9845, 0.9757, 0.4417], ["Si", 0.2729, 0.2598, 0.4425], ["Si", 0.0029, 0.5269, 0.4458], ["Si", 0.2091, 0.731, 0.4457], ["Si", 0.5074, 0.0284, 0.4432], ["Si", 0.7243, 0.2198, 0.4448], ["Si", 0.4659, 0.4756, 0.4425], ["Si", 0.7737, 0.776, 0.4472], ["Ge", 0.1148, 0.3713, 0.4044], ["Si", 0.3789, 0.1315, 0.3944], ["Ge", 0.1159, 0.8661, 0.3952], ["Si", 0.3639, 0.628, 0.4023], ["Ge", 0.6197, 0.3708, 0.4012], ["Si", 0.8741, 0.123, 0.4007], ["Ge", 0.6172, 0.8726, 0.4039], ["Si", 0.8713, 0.633, 0.3994], ["Si", 0.9965, 0.2487, 0.3559], ["Ge", 0.2494, 0.9987, 0.3538], ["Si", 0.9937, 0.7451, 0.3515], ["Ge", 0.2445, 0.4977, 0.356], ["Si", 0.5021, 0.2522, 0.3518], ["Ge", 0.7469, 0.9968, 0.3555], ["Si", 0.4953, 0.7474, 0.3569], ["Ge", 0.7482, 0.5, 0.3559], ["Si", 0.1236, 0.1264, 0.3094], ["Si", 0.3764, 0.3736, 0.3094], ["Si", 0.1236, 0.6264, 0.3094], ["Si", 0.3764, 0.8736, 0.3094], ["Si", 0.6236, 0.1264, 0.3094], ["Si", 0.8764, 0.3736, 0.3094], ["Si", 0.6236, 0.6264, 0.3094], ["Si", 0.8764, 0.8736, 0.3094], ["Si", 0.9986, 0.0014, 0.2662], ["Si", 0.2514, 0.2486, 0.2662], ["Si", 0.9986, 0.5014, 0.2662], ["Si", 0.2514, 0.7486, 0.2662], ["Si", 0.4986, 0.0014, 0.2662], ["Si", 0.7514, 0.2486, 0.2662], ["Si", 0.4986, 0.5014, 0.2662], ["Si", 0.7514, 0.7486, 0.2662], ["Ge", 0.1236, 0.3736, 0.222], ["Si", 0.3764, 0.1264, 0.222], ["Ge", 0.1236, 0.8736, 0.222], ["Si", 0.3764, 0.6264, 0.222], ["Ge", 0.6236, 0.3736, 0.222], ["Si", 0.8764, 0.1264, 0.222], ["Ge", 0.6236, 0.8736, 0.222], ["Si", 0.8764, 0.6264, 0.222], ["Si", 0.9986, 0.2486, 0.1768], ["Ge", 0.2514, 0.0014, 0.1768], ["Si", 0.9986, 0.7486, 0.1768], ["Ge", 0.2514, 0.5014, 0.1768], ["Si", 0.4986, 0.2486, 0.1768], ["Ge", 0.7514, 0.0014, 0.1768], ["Si", 0.4986, 0.7486, 0.1768], ["Ge", 0.7514, 0.5014, 0.1768], ["Si", 0.1236, 0.1264, 0.1326], ["Si", 0.3764, 0.3736, 0.1326], ["Si", 0.1236, 0.6264, 0.1326], ["Si", 0.3764, 0.8736, 0.1326], ["Si", 0.6236, 0.1264, 0.1326], ["Si", 0.8764, 0.3736, 0.1326], ["Si", 0.6236, 0.6264, 0.1326], ["Si", 0.8764, 0.8736, 0.1326], ["Si", 0.0025, 0.997, 0.0894], ["Si", 0.2502, 0.2523, 0.0926], ["Si", 0.9959, 0.4998, 0.0854], ["Si", 0.2545, 0.7443, 0.0895], ["Si", 0.5051, 0.9984, 0.0913], ["Si", 0.7589, 0.2478, 0.0882], ["Si", 0.5049, 0.5029, 0.0863], ["Si", 0.7522, 0.7423, 0.0864], ["Ge", 0.1327, 0.3674, 0.0441], ["Si", 0.3807, 0.1313, 0.0538], ["Ge", 0.1162, 0.8552, 0.0465], ["Si", 0.3858, 0.6391, 0.0418], ["Ge", 0.6412, 0.3778, 0.0437], ["Si", 0.8994, 0.135, 0.0444], ["Ge", 0.6234, 0.8744, 0.044], ["Si", 0.8668, 0.6161, 0.0374], ["Si", 0.0607, 0.2122, 0.9966], ["Ge", 0.2544, 0.9975, 0.0145], ["Si", 0.9937, 0.7423, 0.9946], ["Ge", 0.2422, 0.5195, 0.0008], ["Si", 0.4961, 0.2537, 0.0086], ["Ge", 0.7816, 0.9903, 0.0058], ["Si", 0.4696, 0.7997, 0.9963], ["Ge", 0.7632, 0.4579, 0.9705], ["Ti", 0.6973, 0.767, 0.5511], ["O", 0.3237, 0.218, 0.7319], ["O", 0.9003, 0.8798, 0.9878], ["O", 0.1921, 0.7885, 0.708], ["O", 0.7119, 0.9289, 0.561], ["O", 0.8538, 0.2954, 0.7455], ["O", 0.9785, 0.0446, 0.5885], ["O", 0.1531, 0.0999, 0.9839], ["O", 0.1017, 0.3233, 0.7496], ["O", 0.4609, 0.6597, 0.7498], ["O", 0.028, 0.2854, 0.9536], ["O", 0.2302, 0.8176, 0.6282], ["Hf", 0.4613, 0.8346, 0.7811], ["O", 0.3412, 0.8685, 0.8916], ["O", 0.5247, 0.1334, 0.7015], ["Hf", 0.0578, 0.0788, 0.8469], ["Ti", 0.9876, 0.4298, 0.6155], ["Hf", 0.8184, 0.1804, 0.8028], ["O", 0.0328, 0.6106, 0.71], ["Hf", 0.6531, 0.1634, 0.9235], ["O", 0.4562, 0.0205, 0.7949], ["O", 0.5521, 0.6878, 0.5585], ["O", 0.7381, 0.2572, 0.8602], ["O", 0.1544, 0.4338, 0.598], ["O", 0.0255, 0.354, 0.6688], ["Hf", 0.1303, 0.9751, 0.613], ["O", 0.6118, 0.5865, 0.6583], ["Hf", 0.8041, 0.0484, 0.5939], ["O", 0.5871, 0.4711, 0.7918], ["O", 0.57, 0.1568, 0.9793], ["O", 0.7386, 0.7269, 0.4952], ["O", 0.7816, 0.7009, 0.5944], ["Hf", 0.7468, 0.8783, 0.8206], ["Hf", 0.1241, 0.6893, 0.6581], ["O", 0.3294, 0.9207, 0.7409], ["O", 0.284, 0.2952, 0.6576], ["Hf", 0.4584, 0.6173, 0.6871], ["O", 0.3988, 0.4747, 0.5744], ["O", 0.9891, 0.1205, 0.6862], ["O", 0.9877, 0.5952, 0.6276], ["Hf", 0.3102, 0.1355, 0.7906], ["O", 0.5278, 0.2951, 0.9024], ["O", 0.6224, 0.8846, 0.7572], ["O", 0.7736, 0.3008, 0.9451], ["Hf", 0.4126, 0.556, 0.8058], ["O", 0.0697, 0.9177, 0.8818], ["O", 0.3658, 0.903, 0.9858], ["Ti", 0.8973, 0.9042, 0.6881], ["O", 0.6746, 0.4391, 0.5589], ["O", 0.1448, 0.0787, 0.7503], ["O", 0.8117, 0.7703, 0.6898], ["Hf", 0.4598, 0.4476, 0.9287], ["O", 0.9514, 0.1101, 0.8998], ["Hf", 0.9163, 0.9221, 0.9209], ["O", 0.7783, 0.2719, 0.4907], ["O", 0.5091, 0.325, 0.6322], ["Ti", 0.3098, 0.8845, 0.6805], ["O", 0.1871, 0.2128, 0.8314], ["Ti", 0.6734, 0.3395, 0.6207], ["Ti", 0.5319, 0.5293, 0.5459], ["Hf", 0.9799, 0.6956, 0.7674], ["O", 0.2103, 0.9753, 0.8161], ["O", 0.4441, 0.7936, 0.6735], ["O", 0.5324, 0.7665, 0.9505], ["O", 0.3654, 0.3719, 0.4551], ["Ti", 0.8351, 0.1702, 0.6967], ["O", 0.9944, 0.5134, 0.7868], ["Hf", 0.9711, 0.4369, 0.7259], ["O", 0.7866, 0.0707, 0.7388], ["O", 0.4229, 0.9914, 0.483], ["O", 0.7994, 0.5177, 0.7174], ["O", 0.0632, 0.4203, 0.8794], ["Hf", 0.5991, 0.0672, 0.7564], ["O", 0.8125, 0.4458, 0.6302], ["Hf", 0.6706, 0.3991, 0.7369], ["O", 0.7939, 0.8633, 0.8815], ["O", 0.6193, 0.1206, 0.4579], ["O", 0.6907, 0.0523, 0.8154], ["O", 0.6186, 0.5062, 0.9478], ["O", 0.355, 0.7249, 0.8204], ["O", 0.1414, 0.6569, 0.8762], ["O", 0.521, 0.5219, 0.4883], ["O", 0.4671, 0.4904, 0.8633], ["Hf", 0.921, 0.3055, 0.9024], ["O", 0.232, 0.0022, 0.5635], ["Hf", 0.0728, 0.5663, 0.9228], ["O", 0.9145, 0.4878, 0.4867], ["O", 0.4134, 0.3488, 0.9811], ["Hf", 0.2066, 0.8105, 0.8558], ["O", 0.2428, 0.8163, 0.4856], ["O", 0.4267, 0.2543, 0.8159], ["O", 0.4975, 0.417, 0.7114], ["Hf", 0.5139, 0.8637, 0.8961], ["O", 0.7302, 0.2115, 0.5925], ["O", 0.6479, 0.25, 0.7773], ["Ti", 0.8232, 0.3978, 0.5244], ["O", 0.7122, 0.2871, 0.6794], ["O", 0.7937, 0.0245, 0.6572], ["Hf", 0.1112, 0.3841, 0.8167], ["Hf", 0.5683, 0.3317, 0.8376], ["O", 0.5763, 0.8123, 0.8366], ["O", 0.1108, 0.6234, 0.4601], ["Hf", 0.244, 0.9987, 0.5013], ["Ti", 0.441, 0.269, 0.6872], ["O", 0.2451, 0.1777, 0.4837], ["O", 0.2614, 0.4722, 0.8008], ["O", 0.2935, 0.5696, 0.6573], ["O", 0.0105, 0.8509, 0.6486], ["O", 0.989, 0.7408, 0.94], ["O", 0.9912, 0.8761, 0.7371], ["O", 0.8918, 0.4897, 0.93], ["O", 0.0666, 0.0094, 0.4823], ["O", 0.9346, 0.362, 0.564], ["O", 0.2704, 0.511, 0.9423], ["O", 0.9628, 0.257, 0.8338], ["Hf", 0.7883, 0.6213, 0.6517], ["Ti", 0.3008, 0.4301, 0.6192], ["O", 0.8301, 0.7401, 0.7939], ["O", 0.1048, 0.6143, 0.9875], ["O", 0.5621, 0.0296, 0.8964], ["O", 0.7711, 0.03, 0.9492], ["O", 0.8744, 0.883, 0.456], ["Ti", 0.1549, 0.9132, 0.7575], ["Hf", 0.1546, 0.2068, 0.7006], ["O", 0.117, 0.7755, 0.7958], ["O", 0.9207, 0.0232, 0.8118], ["O", 0.227, 0.039, 0.6639]]}, "structure_after_r2scan": {"lattice_angstrom": [[10.99, 0.0, 0.0], [0.0, 10.99, 0.0], [0.0, 0.0, 31.082]], "sites_fractional": [["Si", 0.9843, 0.975, 0.4404], ["Si", 0.2747, 0.2608, 0.4417], ["Si", 0.005, 0.5288, 0.4444], ["Si", 0.2111, 0.7301, 0.4439], ["Si", 0.5084, 0.0302, 0.4421], ["Si", 0.7243, 0.2201, 0.4431], ["Si", 0.466, 0.4744, 0.4406], ["Si", 0.775, 0.7767, 0.4456], ["Ge", 0.1145, 0.3703, 0.4048], ["Si", 0.3793, 0.1328, 0.3939], ["Ge", 0.1166, 0.8663, 0.3946], ["Si", 0.3651, 0.6277, 0.4016], ["Ge", 0.6208, 0.3716, 0.4004], ["Si", 0.8754, 0.1237, 0.4005], ["Ge", 0.6162, 0.8724, 0.4038], ["Si", 0.8724, 0.6337, 0.3988], ["Si", 0.9967, 0.2488, 0.3554], ["Ge", 0.2504, 0.9996, 0.3534], ["Si", 0.9943, 0.7455, 0.3508], ["Ge", 0.2444, 0.4972, 0.3558], ["Si", 0.5025, 0.2523, 0.3513], ["Ge", 0.7473, 0.9972, 0.3554], ["Si", 0.4957, 0.7471, 0.3561], ["Ge", 0.7496, 0.5009, 0.3551], ["Si", 0.1236, 0.1264, 0.3094], ["Si", 0.3764, 0.3736, 0.3094], ["Si", 0.1236, 0.6264, 0.3094], ["Si", 0.3764, 0.8736, 0.3094], ["Si", 0.6236, 0.1264, 0.3094], ["Si", 0.8764, 0.3736, 0.3094], ["Si", 0.6236, 0.6264, 0.3094], ["Si", 0.8764, 0.8736, 0.3094], ["Si", 0.9986, 0.0014, 0.2662], ["Si", 0.2514, 0.2486, 0.2662], ["Si", 0.9986, 0.5014, 0.2662], ["Si", 0.2514, 0.7486, 0.2662], ["Si", 0.4986, 0.0014, 0.2662], ["Si", 0.7514, 0.2486, 0.2662], ["Si", 0.4986, 0.5014, 0.2662], ["Si", 0.7514, 0.7486, 0.2662], ["Ge", 0.1236, 0.3736, 0.222], ["Si", 0.3764, 0.1264, 0.222], ["Ge", 0.1236, 0.8736, 0.222], ["Si", 0.3764, 0.6264, 0.222], ["Ge", 0.6236, 0.3736, 0.222], ["Si", 0.8764, 0.1264, 0.222], ["Ge", 0.6236, 0.8736, 0.222], ["Si", 0.8764, 0.6264, 0.222], ["Si", 0.9986, 0.2486, 0.1768], ["Ge", 0.2514, 0.0014, 0.1768], ["Si", 0.9986, 0.7486, 0.1768], ["Ge", 0.2514, 0.5014, 0.1768], ["Si", 0.4986, 0.2486, 0.1768], ["Ge", 0.7514, 0.0014, 0.1768], ["Si", 0.4986, 0.7486, 0.1768], ["Ge", 0.7514, 0.5014, 0.1768], ["Si", 0.1236, 0.1264, 0.1326], ["Si", 0.3764, 0.3736, 0.1326], ["Si", 0.1236, 0.6264, 0.1326], ["Si", 0.3764, 0.8736, 0.1326], ["Si", 0.6236, 0.1264, 0.1326], ["Si", 0.8764, 0.3736, 0.1326], ["Si", 0.6236, 0.6264, 0.1326], ["Si", 0.8764, 0.8736, 0.1326], ["Si", 0.0015, 0.9975, 0.0896], ["Si", 0.2493, 0.253, 0.0926], ["Si", 0.9943, 0.5003, 0.0852], ["Si", 0.2532, 0.7456, 0.0895], ["Si", 0.5039, 0.9991, 0.091], ["Si", 0.7572, 0.2488, 0.0885], ["Si", 0.5058, 0.503, 0.086], ["Si", 0.7495, 0.7427, 0.0857], ["Ge", 0.131, 0.3683, 0.0439], ["Si", 0.3772, 0.1303, 0.0536], ["Ge", 0.1148, 0.857, 0.0462], ["Si", 0.3853, 0.6399, 0.0416], ["Ge", 0.6377, 0.3738, 0.0427], ["Si", 0.8966, 0.1358, 0.0446], ["Ge", 0.6201, 0.8753, 0.0426], ["Si", 0.8657, 0.6172, 0.0363], ["Si", 0.0571, 0.2122, 0.9973], ["Ge", 0.2509, 0.9991, 0.0147], ["Si", 0.9918, 0.7449, 0.9956], ["Ge", 0.2397, 0.5222, 0.0018], ["Si", 0.492, 0.2518, 0.0093], ["Ge", 0.7801, 0.9915, 0.0067], ["Si", 0.4638, 0.8008, 0.9956], ["Ge", 0.7573, 0.463, 0.9748], ["Ti", 0.6938, 0.7693, 0.549], ["O", 0.3172, 0.2237, 0.7311], ["O", 0.8989, 0.8826, 0.9879], ["O", 0.1839, 0.7886, 0.7046], ["O", 0.706, 0.9312, 0.5597], ["O", 0.8465, 0.2991, 0.7455], ["O", 0.9722, 0.0458, 0.5884], ["O", 0.1478, 0.0994, 0.9837], ["O", 0.0953, 0.323, 0.7484], ["O", 0.4577, 0.6587, 0.7489], ["O", 0.0254, 0.2849, 0.9537], ["O", 0.2263, 0.8138, 0.6259], ["Hf", 0.4589, 0.8329, 0.7797], ["O", 0.3355, 0.8795, 0.8877], ["O", 0.5198, 0.1391, 0.7011], ["Hf", 0.0508, 0.0818, 0.8467], ["Ti", 0.9838, 0.4304, 0.6138], ["Hf", 0.8119, 0.1834, 0.8025], ["O", 0.0308, 0.6092, 0.7083], ["Hf", 0.6508, 0.1654, 0.9244], ["O", 0.4458, 0.0193, 0.7923], ["O", 0.5495, 0.6896, 0.5562], ["O", 0.7322, 0.2589, 0.8591], ["O", 0.1512, 0.4447, 0.5986], ["O", 0.0206, 0.3546, 0.6676], ["Hf", 0.127, 0.9716, 0.6098], ["O", 0.6086, 0.5863, 0.6561], ["Hf", 0.798, 0.0505, 0.5924], ["O", 0.5817, 0.4718, 0.7917], ["O", 0.5662, 0.1568, 0.9788], ["O", 0.7391, 0.7262, 0.4941], ["O", 0.7771, 0.7045, 0.593], ["Hf", 0.7447, 0.8819, 0.8212], ["Hf", 0.1237, 0.6824, 0.6556], ["O", 0.3249, 0.9117, 0.7385], ["O", 0.2788, 0.2957, 0.6561], ["Hf", 0.457, 0.6176, 0.6859], ["O", 0.3958, 0.4764, 0.5717], ["O", 0.9824, 0.124, 0.6861], ["O", 0.9798, 0.5969, 0.6267], ["Hf", 0.3023, 0.1383, 0.7894], ["O", 0.5255, 0.2976, 0.9027], ["O", 0.6165, 0.8881, 0.7555], ["O", 0.7697, 0.3052, 0.9452], ["Hf", 0.4078, 0.5563, 0.806], ["O", 0.0661, 0.9209, 0.8809], ["O", 0.3603, 0.9044, 0.9847], ["Ti", 0.8961, 0.9023, 0.6846], ["O", 0.6723, 0.4427, 0.5576], ["O", 0.1453, 0.0773, 0.7466], ["O", 0.809, 0.7694, 0.689], ["Hf", 0.4573, 0.4497, 0.9298], ["O", 0.9472, 0.1126, 0.8997], ["Hf", 0.9146, 0.9257, 0.9218], ["O", 0.7771, 0.2748, 0.4894], ["O", 0.5017, 0.3331, 0.6319], ["Ti", 0.3047, 0.8832, 0.6775], ["O", 0.1795, 0.2146, 0.8296], ["Ti", 0.6679, 0.345, 0.6201], ["Ti", 0.5299, 0.5314, 0.5433], ["Hf", 0.9737, 0.6978, 0.7648], ["O", 0.201, 0.9776, 0.8134], ["O", 0.4399, 0.7927, 0.6718], ["O", 0.5206, 0.7666, 0.9486], ["O", 0.3664, 0.3726, 0.4558], ["Ti", 0.8271, 0.1707, 0.6953], ["O", 0.9902, 0.5161, 0.7853], ["Hf", 0.9662, 0.4371, 0.7247], ["O", 0.7778, 0.0756, 0.7382], ["O", 0.4258, 0.9925, 0.4825], ["O", 0.795, 0.5197, 0.7169], ["O", 0.0592, 0.4248, 0.8788], ["Hf", 0.5917, 0.0699, 0.7563], ["O", 0.8084, 0.4465, 0.6295], ["Hf", 0.6664, 0.4013, 0.7371], ["O", 0.7948, 0.8663, 0.8813], ["O", 0.6211, 0.1207, 0.4574], ["O", 0.6833, 0.0536, 0.8146], ["O", 0.6153, 0.5094, 0.9485], ["O", 0.3513, 0.7254, 0.8198], ["O", 0.1392, 0.6613, 0.8769], ["O", 0.5256, 0.5237, 0.4859], ["O", 0.4616, 0.4906, 0.8633], ["Hf", 0.917, 0.312, 0.9042], ["O", 0.2293, 0.9994, 0.5614], ["Hf", 0.071, 0.5694, 0.9239], ["O", 0.9165, 0.4901, 0.4859], ["O", 0.4125, 0.3481, 0.9806], ["Hf", 0.2001, 0.8129, 0.8541], ["O", 0.2463, 0.8159, 0.4837], ["O", 0.4227, 0.251, 0.8157], ["O", 0.4933, 0.4196, 0.7113], ["Hf", 0.5067, 0.8673, 0.8951], ["O", 0.7227, 0.2132, 0.5937], ["O", 0.6419, 0.2522, 0.7771], ["Ti", 0.8214, 0.4012, 0.5223], ["O", 0.7055, 0.2911, 0.679], ["O", 0.7896, 0.0226, 0.6556], ["Hf", 0.1033, 0.3876, 0.8167], ["Hf", 0.5618, 0.3324, 0.8384], ["O", 0.5729, 0.8156, 0.8359], ["O", 0.1132, 0.6233, 0.4597], ["Hf", 0.2456, 0.9978, 0.499], ["Ti", 0.4356, 0.2735, 0.6864], ["O", 0.2457, 0.1776, 0.4827], ["O", 0.2572, 0.4703, 0.801], ["O", 0.2943, 0.5683, 0.6566], ["O", 0.0055, 0.8461, 0.6455], ["O", 0.99, 0.7448, 0.9409], ["O", 0.9883, 0.8771, 0.7347], ["O", 0.892, 0.4919, 0.932], ["O", 0.0677, 0.0079, 0.4811], ["O", 0.9298, 0.3617, 0.5632], ["O", 0.2654, 0.511, 0.9431], ["O", 0.9566, 0.2602, 0.8331], ["Hf", 0.7856, 0.6232, 0.6495], ["Ti", 0.3011, 0.4308, 0.617], ["O", 0.8273, 0.7456, 0.793], ["O", 0.1027, 0.6162, 0.9883], ["O", 0.5617, 0.0305, 0.8963], ["O", 0.7697, 0.0321, 0.9497], ["O", 0.874, 0.8838, 0.456], ["Ti", 0.1513, 0.9123, 0.7552], ["Hf", 0.1492, 0.2102, 0.6989], ["O", 0.1128, 0.7746, 0.7935], ["O", 0.9133, 0.0257, 0.8115], ["O", 0.2207, 0.0372, 0.6607]]}, "definitions": "The barrier for holes is the channel's valence edge less the insulator's, and that for electrons is the insulator's conduction edge less the channel's. By our own rule, the glass's valence edge passes over one filled level for every 20 anions, which in oxides usually puts it 0.2 to 0.7 eV under the highest, and with nitrogen can put it further. Its conduction edge passes over up to as many empty levels that are spread over fewer than ten atoms.", "run_times": ["r²SCAN and HSE06 on the channel's crystal in our DFT code (8 atoms): 120 s on 16 vCPUs (Intel Xeon).", "melt, quench and vibrations of the glass with PET-MAD, 6 runs (99 atoms): 1,071 to 1,687 s each on 4 vCPUs (AMD EPYC, Intel Xeon).", "r²SCAN relaxation of the glass in our DFT code, 6 runs (99 atoms): 210 to 593 s each on 16 vCPUs (AMD EPYC).", "levels of the glass in our DFT code, once with HSE06 and twice with dielectric-dependent PBE0, 6 runs (99 atoms): 359 to 707 s each on 16 vCPUs (AMD EPYC, Intel Xeon).", "melt and quench of the insulator on the channel with PET-MAD, 10 runs (215 atoms): 552 to 2,892 s each on 16 vCPUs (AMD EPYC, Intel Xeon).", "r²SCAN relaxation of the stack in our DFT code, 10 runs (215 atoms): 190 to 513 s each on 16 vCPUs (AMD EPYC, Intel Xeon)."]}